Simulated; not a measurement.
{"formula": "Sc3TiNb3N8", "space_group": "R-3m", "property": "plasma frequency and Fermi velocity", "method": {"name": "r²SCAN", "program": "The DFT code and BoltzTraP2 26.3.1", "known_error": "In our tests on 28 metals, its plasma frequencies missed the measured ones by 13% in the median and were mostly too high, most of all in the magnets Fe and FeSn, at 1.7 and 2.6 times the measured."}, "notes": ["BoltzTraP2 interpolated the bands from 344 irreducible k-points. The sums over the Fermi surface are at 300 K, without spin–orbit coupling. The plasma frequency is Drude's, unscreened. All electrons are taken to have one mean free path λ, which isn't calculated. Correlations that make electrons heavier are left out."], "values": {"plasma_frequency_eV": 4.49, "rms_fermi_velocity_1e5_m_per_s": 6.24, "resistivity_times_mean_free_path_1e-16_ohm_m2": 16.3, "lowest_plasma_frequency_eV": 3.41, "highest_plasma_frequency_eV": 4.95, "resistivity_times_mean_free_path_along_best_axis_1e-16_ohm_m2": 13.5, "resistivity_times_mean_free_path_along_worst_axis_1e-16_ohm_m2": 27.8}, "structure": {"cell": {"a": 6.144, "c": 15.475}, "sites": [["Sc", "9d", 0.5, 0, 0.5], ["Ti", "3a", 0, 0, 0], ["Nb", "9e", 0.5, 0, 0], ["N", "6c", 0, 0, 0.2499], ["N", "18h", 0.1604, 0.8396, 0.0761]], "relaxed_in": "r²SCAN", "starting_structure": "a calculated one from the Alexandria database"}, "ground_state": {"method": "r²SCAN", "program": "dft", "energy_above_hull_meV_per_atom": 80, "magnetic_order": "none"}, "notes_on_the_results": {"notes": ["The plasma frequency is 4.95 eV in the ab plane and 3.41 along c, with a root mean square of 4.49. On their own k-mesh, these sums have 0.22 states per eV and atom at the Fermi level.", "The resistivity times λ is 13.5 × 10⁻¹⁶ Ω m² in the ab plane and 27.8 along c, with a harmonic mean of 16.3."]}, "run_times": {"this_property": ["r²SCAN single point with band energies, 5 runs (15 atoms, 320 k-points): from 7 s (bands at 49 k-points) to 22 s (bands at 320 k-points) on 16 vCPUs, summing to 83 s.", "BoltzTraP2, band interpolation and Boltzmann transport, 3 runs (15 atoms, 5 bands): from 4 s (49 irreducible k-points) to 5 s (344 irreducible k-points) on 4 vCPUs (AMD EPYC), summing to 13 s.", "Together these used 23 vCPU-minutes."]}}